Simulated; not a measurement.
{"formula": "Cu2SiTe3", "space_group": "Cc", "property": "lattice thermal conductivity", "of": {"temperature_K": 600}, "method": {"name": "the phonons' Boltzmann equation with three-phonon, four-phonon and isotope scattering, and wave-like tunnelling between branches, on forces from r²SCAN+rVV10", "program": "The DFT code, phono3py 4.13 and FourPhonon 1.3, with our own scripts for the force constants", "known_error": "In our tests near 300 K, some in PBEsol, crystals that were too anharmonic for this method or had imaginary modes came out at 0.3 to 4 times the measured value."}, "notes": ["The crystal is taken as perfectly ordered, and any mixing of its elements on one kind of site, as in a solid solution, would usually lower the conductivity, and greatly if their masses differ widely.", "This cell is nearly made up of copies of a smaller one, whose branches it folds together, so tunnelling's share isn't settled. In our test, on structures that a learned potential relaxed and with its forces, practically pure MgO, Si and AlN in cells of 16 to 64 atoms got 11 to 25% less conductivity than in their own cells, and up to 22% of it counted as tunnelling, against under 1%.", "An element's sites are numbered in the order in which the structure lists them.", "Wavevectors q are in the reciprocal axes of the conventional cell.", "The values leave out spin–orbit coupling.", "The remaining notes are on the crystal's structure and ground state.", "The ground state's two gaps alone don't show whether spin–orbit coupling has inverted the bands.", "r²SCAN+rVV10 puts Cu's and Ag's filled d levels too high, so such a compound's gap is typically 0.6 to 1.1 eV too narrow, and can close.", "With spin–orbit coupling a gap in r²SCAN+rVV10 is usually too narrow, unless the bands are inverted, so it needn't be nearer the real one than the gap without."], "caution": "Some of these results are doubtful; see the notes after them.", "values": {"conductivity_W_per_m_K": null}, "structure": {"cell": {"a": 7.191, "b": 12.532, "c": 7.208, "beta": 108.97}, "sites": [["Cu", "4a", 0, 0.0851, 0], ["Cu", "4a", 0.0127, 0.2534, 0.5045], ["Si", "4a", 0.0219, 0.415, 0.0201], ["Te", "4a", 0.3799, 0.084, 0.1345], ["Te", "4a", 0.3858, 0.2481, 0.6329], ["Te", "4a", 0.391, 0.4151, 0.1265]], "relaxed_in": "r²SCAN+rVV10", "starting_structure": "a calculated one from the Materials Project"}, "ground_state": {"method": "r²SCAN+rVV10", "program": "dft", "energy_above_hull_meV_per_atom": 21, "magnetic_order": "none"}, "notes_on_the_results": {"notes": ["The conductivity isn't settled, since in displacements as large as thermal motion's at 600 K the cubic forces are 30.9% of the harmonic ones, and we trust force constants of the lattice at rest only up to 30%. Its phonons' widths are on average 3.5% of their frequencies. The fitted force constants give no imaginary phonon.", "The solution itself came to 3.15 W/(m K), as a mean over directions. That and the figures below may be far off, and count as no values. In our tests, crystals that were too anharmonic mostly came out at 0.4 to 0.9 times their measured conductivities, but CuI at 4 times. The force constants were fitted to the forces in 142 randomly displaced supercells, with Born charges found by perturbation theory with r²SCAN.", "By direction, the solution came to 3.22 W/(m K) along a, 3.09 along b and 3.17 along c.", "The heat capacity is 1.59 MJ/(m³ K). In displacements as large as classical thermal motion's, the cubic forces are 31% of the harmonic ones. The strongest bonds set that figure, which says little of a loosely held atom. Over all the modes, most of which carry little heat, the phonons' widths are on average 3.5% of their frequencies, and would be 1.6% without four-phonon scattering. Four-phonon collisions make 22% of the scattering of those that carry the heat.", "Half of the heat is carried by phonons below 31 cm⁻¹, and nine tenths below 79, in a spectrum that reaches 372 and whose widest gap runs from 192 to 269. Half is carried by free paths of over 68 nm, in modes that hold 0.52% of the heat capacity. Half is carried by phonons that are faster than 2.1 km/s, and half by those that live longer than 29 ps. These medians follow whichever modes still carry the heat, so more scattering can raise them.", "By frequency, 25% of the heat is carried below 20 cm⁻¹, and from there, in steps of 10 cm⁻¹, the shares are 24, 19, 12, 4, 3, 3, 3 and 3%, with 5% above 100. By branch, counted from the lowest at each wavevector, the first 6 carry 31, 28, 19, 2, 2 and 1%, and the other 30 together 16%.", "These are the 8 modes with the largest shares of the heat on this mesh of 810 wavevectors, each with its number of equivalent wavevectors, its frequency, speed and lifetime, and their joint share: branch 3 at q = (0, 1/5, 0), ×2, 23 cm⁻¹, 4.2 km/s, 76 ps, 2.8%; branch 3 at q = (0, 0, 1/9), ×2, 24 cm⁻¹, 4.2 km/s, 71 ps, 2.6%; branch 1 at q = (1/9, 1/5, 0), ×4, 15 cm⁻¹, 2.4 km/s, 120 ps, 2.4%; branch 3 at q = (0, 1/5, 1/9), ×4, 31 cm⁻¹, 3.9 km/s, 42 ps, 2.2%; branch 2 at q = (0, 1/5, 0), ×2, 14 cm⁻¹, 2.5 km/s, 160 ps, 2.2%; branch 3 at q = (1/9, 0, −1/9), ×2, 24 cm⁻¹, 3.8 km/s, 74 ps, 2.1%; branch 1 at q = (0, 1/5, 1/9), ×4, 16 cm⁻¹, 2.5 km/s, 98 ps, 2.1%; branch 2 at q = (1/9, 0, 0), ×2, 11 cm⁻¹, 2.1 km/s, 240 ps, 2.0%. The modes nearest Γ also stand for the longer waves that the mesh misses, so their shares, and those of the lowest frequencies, depend on the mesh. The four-phonon rates are sampled at random, so the lifetime and share of a mode that is scattered mostly that way can be far off.", "It would be 30% higher without four-phonon scattering, 1% higher with one isotope of each element, and 1% lower by relaxation times, which treat every collision as resisting the flow. Tunnelling between modes gives 5% of it, or 0.16 W/(m K), which is left out of the shares of the heat above. Our own correction for the longest sound waves, which phono3py's mesh samples poorly, gives 15% of the conductivity. In grains of 100 nm, whose walls scatter every phonon, it is 1.82 W/(m K), or 58% as much. That includes 0.16 W/(m K) of tunnelling, which was calculated again with the walls' scattering added to the modes' widths. Of the heat in those grains, tunnelling aside, half is carried below 41 cm⁻¹ and nine tenths below 96, and the lowest three branches carry 64%. With tunnelling, the conductivity within such a grain is 1.89 W/(m K) along a, 1.77 along b and 1.78 along c. Tunnelling isn't calculated again for the mean values without four-phonon scattering and with one isotope of each element, but is held at 0.16 W/(m K).", "By the fitted force constants, the lowest optical mode at Γ is 44 cm⁻¹, moving the atoms mostly along a, with 64% of its kinetic energy on Te (24% on Te2 and 23% on Te1) and 34% on Cu (18% on Cu2 and 16% on Cu1); and the lowest mode of the waves that double the cell, at q = (0, 0, 1/2), is 35 cm⁻¹, with 67% of its kinetic energy on Te (25% on Te1 and 23% on Te3) and 29% on Cu (15% on Cu2 and 14% on Cu1). Under 40 cm⁻¹ the fit can be off by tens of cm⁻¹, and can hide a weak instability. A mode can be low because its atoms are heavy, so these shares needn't show which atom is held most loosely.", "A separate calculation of its harmonic spectrum, by frozen waves, found no imaginary mode at its own wavevectors.", "The remaining notes are on the crystal's structure and ground state.", "Only estimates put some other structures of this formula higher, so one may still be lower. They rest on stored DFT results in the DFT code's r²SCAN, shifted by a fit to the scale of the DFT code's r²SCAN+rVV10. Only the shift depends on structures that a learned potential relaxed."]}, "run_times": {"this_property": ["Drawing of randomly displaced supercells: 1 s on 4 vCPUs (AMD EPYC).", "r²SCAN+rVV10 single point, 36 runs: from 18 s (36 atoms, 24 k-points) to 2.7 min (60 atoms, 24 k-points) on 16 vCPUs, summing to 32 min.", "r²SCAN+rVV10 single point, 89 runs: from 46 s (36 atoms, 24 k-points) to 11 min (60 atoms, 18 k-points) on 4 vCPUs, summing to 3.4 h.", "r²SCAN+rVV10 single point, 21 runs: from 3 s (36 atoms, 24 k-points) to 5 s (60 atoms, 32 k-points) on one H100 GPU, summing to 83 s.", "r²SCAN DFPT permittivity and Born charges with their ground state (12 atoms, 135 k-points, further k-points of its own for the field's response): 14 min on 4 vCPUs (Intel Xeon 6975P-C).", "phono3py and FourPhonon, phonon Boltzmann transport with three-phonon scattering and randomly sampled four-phonon processes, after a fit of force constants to given forces (12 atoms, 810 three-phonon q-points): 8.6 min on 16 vCPUs (Intel Xeon).", "Together these used 25 vCPU-hours and 83 s of an H100."]}}